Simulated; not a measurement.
{"kind": "the pinning of a ferroelectric domain wall by a point defect", "material": "GaN", "phase": "wurtzite (P6₃mc), whose non-polar parent has flat hexagonal layers. That phase is assumed, and needn't be the stable one, nor switch in practice", "condition": "on its own relaxed lattice", "wall": "180° wall on (21-30), an IDB* with a kink every 2½ cells, whose step moves those kinks", "defect": "a proton bound to N, with a charge of +1", "site": "at (0.667, 0.333, 0) of the non-polar parent's cell", "method": "Plane-wave PAW DFT at 0 K, with no applied field and no zero-point energy, in our DFT code, whose builds are named with the runs below. The main method is r²SCAN+rVV10, on whose forces the structures were relaxed. The periodic cell has 216 sites and two walls, and is 28 Å long. Its vectors are held at the clean cell's, midway through a step. The defect repeats every 8.4 Å along the wall, one to 87 Å², and every energy is for that area. A uniform background balances its charge, with no correction. Its images make a charged sheet, whose field can attract a wall that is more polarisable than a domain. One wall was put at 8 places, 1.0 Å apart. At each, the defect began on its own site, wherever the switching had carried that, and its diffusion wasn't searched. Deep in a domain the defect lies 8.7 Å or more from either wall. Each time DFT relaxed it, the learned potential PET-MAD then relaxed 11 shaken copies, and DFT tried the lowest other forms that it found, and those from the wall's other places, if any. A wall's stated distance leaves out any slide or lean of under a fifth of a step. At its lowest place, the host's moves and any empty site count from a clean cell whose wall lies only about there, which can shift them by 0.1 Å or more. A climbing elastic band joins each place to the next. It began on the clean wall's path, and on another too where PET-MAD found a lower one from other orders of the moving rows. The values in r²SCAN, PBEsol, LDA and HSE06 are single points on the main method's structures, stretched to each one's own lattice, which tend to agree better than separate relaxations would. Our DFT code's energies are on a shifted 2×2×1 k-mesh, at a cutoff of 540 eV (510 in HSE06). Its search for lower electronic states was on for each of those points, which were closed shells, without spin.", "numerical_checks": "For 55 cases in AlN, GaN and ZnO, a cell of 1.5 or 2 times the area, with longer columns, changed 54 bindings by 0.012 eV on average (7% of their mean size, and 0.15 eV at most, though some under 0.04 eV rose by half or more), and one by 0.22 eV, or 46% (GaN's N vacancy with a charge of +3, which took another form in the wider cell). But the barrier through the defect, less the clean wall's, fell in 46 of the 47 that have one, on average by about 100% of its mean size, and in nine enough to change its sign. For three defects in PbTiO₃, at 2.25 times the area, those two changes were 27% and 87%. For six at HfO₂'s Pbca wall, at twice the area, they were 7% and 104%, and for a charged vacancy the second changed sign. At another of HfO₂'s (010) walls three bindings fell by 8 to 38%, most for a charged vacancy that had held the wall partway through a step. So barriers, and such bindings, hold only for the cell that is named. Other walls of fluorites, and the niobates, hadn't been compared so. In 16 cases VASP's bindings on the same structures differed by 4% on average. Three times as many shaken copies changed none of 15 defects in AlN, HfO₂ and PbTiO₃ by over 1 meV, but shakes can miss a lower form altogether. Only fluorites can have had such starts, and the method says if they did. ", "series": ["The 180° wall on (21-30), an IDB* with a kink every 2½ cells, whose step moves those kinks, in GaN, on its own relaxed lattice, with a defect at (0.667, 0.333, 0) of the non-polar parent's cell, in a supercell of 216 sites, changing the defect"], "lab_check": "No measured barrier or binding energy was found, nor any directly measured wall energy, so those are unchecked. The main method met five of six marks on walls' structure and gap, which were set beforehand. At GaN's (10-10) wall one domain's Ga layers lie 7.5 pm along c from the other's N layers, against a measured 8 ± 1 (7% less), and the wall expands by 4.7 pm, against 0 ± 4, which is the miss (1.7% of the planes' spacing; Labat et al., doi:10.1021/acsnano.5b03857). That plane is lower than (11-20), as is seen. The gap there is unchanged within 0.4%, where luminescence suggests a fall of 0.55% (arXiv:1607.04036). That met its mark only barely, so small changes of a gap shouldn't be trusted. In GaN with 31% Sc, the steps between facing columns are 2% larger for the metals, and 15% smaller for N, than those imaged in a film that its authors modelled at that share (arXiv:2312.08645).", "frame": "The wall lies in the xy plane, with the domain A above it and B below, and a step moves it upwards, so that B grows. From the non-polar parent, A's cations are shifted against its anions towards +x, and B's towards −x, and at a 90° wall both towards +z as well. A row is a line of atoms along x.", "meanings": "The binding energy is how far the lowest of the wall's places lies below the defect deep in the domain that it prefers. It's about zero or negative for a defect that repels the wall. The highest climb is the largest rise from any place to a later one as the wall passes, where steps beyond those calculated are taken to have the clean barrier.", "binding_energy_eV": {"r²SCAN+rVV10": 0.59, "r²SCAN": 0.55, "PBEsol": 0.551, "LDA": 0.589, "HSE06": 0.555}, "energy_deep_in_B_less_that_deep_in_A_eV": {"r²SCAN+rVV10": 0.0, "r²SCAN": 0.0, "PBEsol": 0.0, "LDA": 0.0, "HSE06": 0.0}, "clean_wall's_barrier_eV": {"r²SCAN+rVV10": 1.138, "r²SCAN": 1.135, "PBEsol": 1.095, "LDA": 1.146, "HSE06": 1.137}, "barrier_of_the_step_through_the_defect_upwards_and_downwards_eV": {"r²SCAN+rVV10": [0.792, 0.789], "r²SCAN": [0.789, 0.787], "PBEsol": [0.762, 0.758], "LDA": [0.759, 0.755], "HSE06": [0.803, 0.799]}, "highest_climb_to_pass_the_defect_upwards_and_downwards_eV": {"r²SCAN+rVV10": [1.759, 1.82], "r²SCAN": [1.715, 1.777], "PBEsol": [1.674, 1.73], "LDA": [1.764, 1.819], "HSE06": [1.721, 1.79]}, "agreement": "The methods agree on the sign of the defect's binding energy to the wall, and span 7% of the largest value. The methods agree on the sign of the barrier of the step through the defect, as the mean of its two directions, less the clean wall's, and span 14% of the largest value. The methods agree on the sign of the highest climb to pass the defect, in the harder direction, less the clean wall's barrier, and span 7% of the largest value.", "as_the_wall_passes": {"states": ["defect deep in A", "wall 3.8 Å below the proton's anion", "top of band 1", "wall 2.8 Å below the proton's anion", "top of band 2", "wall 1.7 Å below the proton's anion", "top of band 3", "wall 0.7 Å below the proton's anion", "top of band 4", "wall 0.3 Å above the proton's anion", "top of band 5", "wall 1.4 Å above the proton's anion", "top of band 6", "wall 2.4 Å above the proton's anion", "top of band 7", "wall 3.5 Å above the proton's anion", "defect deep in B"], "energies_eV": {"r²SCAN+rVV10": [0.0, -0.004, 1.225, 0.086, 1.229, 0.113, 0.819, -0.521, 0.272, -0.517, 0.539, -0.59, 0.747, 0.069, 1.169, -0.065, 0.0], "r²SCAN": [0.0, -0.005, 1.224, 0.087, 1.227, 0.118, 0.841, -0.478, 0.311, -0.475, 0.576, -0.55, 0.766, 0.07, 1.165, -0.059, 0.0], "PBEsol": [0.0, -0.004, 1.175, 0.078, 1.179, 0.103, 0.784, -0.49, 0.272, -0.486, 0.534, -0.551, 0.718, 0.063, 1.124, -0.055, 0.0], "LDA": [0.0, -0.003, 1.226, 0.079, 1.23, 0.104, 0.811, -0.526, 0.233, -0.523, 0.545, -0.589, 0.744, 0.064, 1.175, -0.061, 0.0], "HSE06": [0.0, -0.005, 1.229, 0.09, 1.234, 0.123, 0.844, -0.482, 0.32, -0.479, 0.573, -0.555, 0.766, 0.072, 1.166, -0.037, 0.0]}}, "in_r²SCAN+rVV10": {"clean_wall_energy_mJ_per_m2": 390, "single_domain": {"lattice_Å": {"a": 3.177, "c": 5.174}, "change_of_polarisation_as_the_wall_passes_by_Berry_phases_µC_per_cm2": 268.4}, "deep_in_A": {"a proton bound to N": {"distances_to_the_nearest_counter_ions_Å": [1.01, 2.66], "Bader_charge": 0.25}, "furthest_move_of_a_host_atom": "Ga, by 0.69 Å"}, "deep_in_B": {"a proton bound to N": {"distances_to_the_nearest_counter_ions_Å": [1.01, 2.66], "Bader_charge": 0.25}, "furthest_move_of_a_host_atom": "Ga, by 0.69 Å"}, "at_the_lowest_of_the_wall's_places": {"a proton bound to N": {"distances_to_the_nearest_counter_ions_Å": [1.02, 2.5], "Bader_charge": 0.3}, "furthest_move_of_a_host_atom": "Ga, by 0.80 Å"}}, "from_the_last_filled_level_to_the_first_empty_one_on_the_k-mesh_deep_in_A_deep_in_B_and_at_the_lowest_place_eV": {"about": "The charged sheet bends the bands across this cell, which can narrow these by 1 eV or more, and in a squat cell its images can widen them. So they're neither the crystal's gap nor a lone defect's level.", "r²SCAN+rVV10": [3.08, 3.08, 3.08], "HSE06": [3.9, 3.9, 3.9], "with_the_walls_and_no_defect": {"r²SCAN+rVV10": 3.39, "HSE06": 4.23}}, "structure_in_r²SCAN+rVV10": {"about": "The atoms within 3.9 Å of the defect at the lowest of the wall's places, in Å from it.", "atoms": ["H 0.000 0.000 0.000", "N -0.939 0.125 0.374", "Ga 1.998 0.180 0.537", "Ga -1.485 1.386 -1.008", "Ga -1.483 -1.719 0.084", "Ga -0.627 0.739 2.208", "N 1.864 1.361 -0.961", "N 1.870 -1.674 0.090", "N 1.334 0.731 2.223", "N -0.776 -2.253 -1.638", "N -0.775 0.748 -2.685", "Ga 1.178 0.740 -2.686", "Ga 1.176 -2.248 -1.647", "N -0.768 3.133 -0.624", "N -0.773 -2.860 1.445", "Ga 1.177 3.137 -0.604", "Ga 1.208 -2.868 1.449", "Ga -1.401 -1.059 -3.050", "N 1.814 -1.057 -3.030", "N -1.279 2.497 2.566", "N -3.422 1.344 -0.973", "N -3.416 -1.670 0.074", "N -1.299 -0.449 3.570"]}, "run_times": ["r²SCAN+rVV10 relaxation of the unit cell in our DFT code, with starts or steps proposed by the learned potential PET-MAD, and its Berry phases (4 atoms): 25 s on 8 vCPUs (AMD EPYC).", "r²SCAN+rVV10 relaxations and elastic bands of a clean wall in our DFT code, with starts or steps proposed by the learned potential PET-MAD (108 atoms): 1,706 s on 8 vCPUs (AMD EPYC).", "r²SCAN+rVV10 single points in our DFT code, with a search for lower electronic states (108 atoms): 219 s on 8 vCPUs (AMD EPYC).", "r²SCAN+rVV10 relaxations and elastic bands of the clean wall in the defect's cell, in our DFT code, with starts or steps proposed by the learned potential PET-MAD (216 atoms): 3,558 s on 32 vCPUs (AMD EPYC).", "r²SCAN+rVV10 relaxations of the defect with the wall at one place, in our DFT code, with starts or steps proposed by the learned potential PET-MAD, 10 runs (217 atoms): 532 to 695 s each on 16 vCPUs (AMD EPYC, Intel Xeon).", "r²SCAN+rVV10 relaxations in our DFT code, where the defect's forms at the wall's places differed, from each other's (217 atoms): 2,694 s on 16 vCPUs (AMD EPYC).", "r²SCAN+rVV10 elastic bands of one step of the wall, in our DFT code, with starts or steps proposed by the learned potential PET-MAD, 7 runs (217 atoms): 1,155 to 3,615 s each on 16 vCPUs (AMD EPYC).", "r²SCAN+rVV10 single points in our DFT code, with a search for lower electronic states, 2 runs (216 to 217 atoms): 608 to 1,403 s each on 16 vCPUs (AMD EPYC).", "r²SCAN relaxation of the unit cell in our DFT code, with starts or steps proposed by the learned potential PET-MAD, and its Berry phases (4 atoms): 25 s on 8 vCPUs (AMD EPYC).", "r²SCAN single points in our DFT code, with a search for lower electronic states, 2 runs (216 to 217 atoms): 405 to 1,345 s each on 16 vCPUs (AMD EPYC).", "PBEsol relaxation of the unit cell in our DFT code, with starts or steps proposed by the learned potential PET-MAD, and its Berry phases (4 atoms): 22 s on 8 vCPUs (AMD EPYC).", "PBEsol single points in our DFT code, with a search for lower electronic states, 2 runs (216 to 217 atoms): 394 to 919 s each on 16 vCPUs (AMD EPYC).", "LDA relaxation of the unit cell in our DFT code, with starts or steps proposed by the learned potential PET-MAD, and its Berry phases (4 atoms): 28 s on 8 vCPUs (AMD EPYC).", "LDA single points in our DFT code, with a search for lower electronic states, 2 runs (216 to 217 atoms): 319 to 981 s each on 16 vCPUs (AMD EPYC).", "HSE06 relaxation of the unit cell in our DFT code, with starts or steps proposed by the learned potential PET-MAD (4 atoms): 28 s on 8 vCPUs (AMD EPYC).", "HSE06 single points in our DFT code, with a search for lower electronic states, 2 runs (216 to 217 atoms): 190 to 365 s each on one H200."]}